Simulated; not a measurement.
{"formula": "Li2SrPbI6", "space_group": "R3", "property": "orbital make-up of the electronic states", "method": {"name": "r²SCAN+rVV10, with Löwdin's projections of the states", "program": "our DFT code", "known_error": "In our tests on 61 crystals, our DFT code and VASP agreed within 0.05 eV on a centre and 1 point on a share nine times in ten, but another choice of orbitals often changes a share by 10 to 60% of itself, and typically moves a centre by 0.1 eV, or by 0.3 for an early metal's d and 0.7 for a metal's p."}, "notes": ["Our DFT code projects the states on free atoms' orbitals, made orthogonal by Löwdin's method, and our own script averages over energy, so counts and shares are approximate.", "A shell's centre is the mean energy of the middle 80% of its filled states, over all its element's atoms, and its marks are the means around their 10% and 90% points. Its count includes its share of the bonds, so a formally empty shell has one too.", "Energies are from the valence-band top, and states are counted down to −17 eV. A shell may have gaps between its marks, so its centre is a mean and needn't be a level. Weight in a distant band can pull a mark far out, and the centre too.", "The shares of the highest filled and the lowest empty state are means over any states that are degenerate with them. Those within 0.3 eV can differ, since a flatter band nearby can outweigh that state.", "The rest of the states lies in shells that aren't named, such as most elements' outer s, or in no orbital, as between the atoms. Most metals' empty p shells aren't projected on, so their neighbours' counts and shares take in part of that weight.", "The empty d shell of Sr is projected on for the shares, and not for the counts.", "The d shell of Sr is wide enough to take in part of the neighbours' states, so its weight in the filled states can be too high.", "These states are calculated without spin–orbit coupling, which would split I 5p and Pb 6p.", "The remaining notes are on the crystal's structure and ground state.", "Without spin–orbit coupling, the gap in r²SCAN+rVV10 of a halide of Tl or Pb is typically about 10% too narrow.", "With spin–orbit coupling a gap in r²SCAN+rVV10 is usually too narrow, so it needn't be nearer the real one than the gap without."], "values": {"filled_shells": {"Pb 6s": {"electrons_per_atom": 2.0, "centre_eV": -6.86, "lower_mark_eV": -8.4, "upper_mark_eV": -1.5}, "Pb 6p": {"electrons_per_atom": 1.5, "centre_eV": null, "lower_mark_eV": null, "upper_mark_eV": -1.4}, "I 5p": {"electrons_per_atom": 5.6, "centre_eV": -1.44, "lower_mark_eV": -2.7, "upper_mark_eV": -0.5}}, "shares_within_0.3_eV_of_the_valence_band_top_percent": {"I 5p": 89, "Pb 6s": 9, "Sr 4d": 1, "the rest": 1}, "shares_within_0.3_eV_of_the_conduction_band_bottom_percent": {"Pb 6p": 62, "I 5p": 15, "Sr 4d": 10, "the rest": 13}, "shares_of_the_highest_filled_state_percent": {"I 5p": 91, "Pb 6s": 8, "Sr 4d": 1, "the rest": 1}, "shares_of_the_lowest_empty_state_percent": {"Pb 6p": 66, "I 5p": 16, "the rest": 18}}, "structure": {"cell": {"a": 7.817, "c": 21.017}, "sites": [["Li", "3a", 0, 0, 0], ["Li", "3a", 0, 0, 0.4964], ["Sr", "3a", 0, 0, 0.192], ["Pb", "3a", 0, 0, 0.689], ["I", "9b", 0.0012, 0.3746, 0.7541], ["I", "9b", 0.0018, 0.6217, 0.255]], "relaxed_in": "r²SCAN+rVV10", "starting_structure": "a calculated one from the Alexandria database"}, "ground_state": {"method": "r²SCAN+rVV10", "program": "our DFT code", "energy_above_hull_meV_per_atom": 28, "magnetic_order": "none"}, "notes_on_the_results": {"notes": ["Part of Pb 6p lies far down, among the s bands, which pull its lower mark down to −11.2 eV, and can pull its centre too, which comes out at −3.21 eV, so neither is given as a value."]}, "run_times": {"this_property": ["Our DFT code, r²SCAN+rVV10 single point with density of states, 2 runs (10 atoms, 4×4×4 k-mesh, 9×9×9 k-mesh for the density of states): 54 to 76 s each on 16 vCPUs (Intel Xeon).", "Of these, the runs added for the analysis of the shells (methods run: r²SCAN+rVV10) used 20 vCPU-minutes.", "Of these, the runs added for the analysis of the band edges (methods run: r²SCAN+rVV10) used 14 vCPU-minutes.", "A calculation may also rest on runs that weren't added for it."]}}